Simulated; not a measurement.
{"formula": "FeSO4·H2O", "space_group": "C2/c", "property": "relaxed structure and ground state", "method": {"name": "PBE+D3", "program": "dft", "in_general": "The crystal is relaxed with density functional theory in a plane-wave PAW code, using PBE+D3, with spin. That is PBE, a GGA functional, with the D3(BJ) correction for dispersion forces. DFT starts from a learned potential's guess (PET-MAD or PET-OMat) where that lies near the starting structure, and from the starting structure too where the guess goes far. A few collinear magnetic orders are tried wherever a moment survives, and the relaxation keeps the starting symmetry unless such an order lowers it. All this is at 0 K, for perfectly ordered crystals, without zero-point energy, spin–orbit coupling or a Hubbard U."}, "caution": "Some of these results are doubtful; see the notes after them.", "structure": {"cell": {"a": 6.941, "b": 7.711, "c": 7.636, "beta": 116.05}, "sites": [["Fe", "4c", 0.25, 0.25, 0], ["H", "8f", 0.0889, 0.0335, 0.708], ["S", "4e", 0, 0.4114, 0.25], ["O", "4e", 0, 0.8917, 0.25], ["O", "8f", 0.0123, 0.3029, 0.0954], ["O", "8f", 0.1959, 0.4731, 0.8368]], "relaxed_in": "PBE+D3", "starting_structure": "a measured one from the Crystallography Open Database", "before_relaxation": {"space_group": "C2/c", "cell": {"a": 7.116, "b": 7.518, "c": 7.599, "beta": 116.31}, "sites": [["Fe", "4c", 0.25, 0.25, 0], ["H", "8f", 0.0475, 0.0166, 0.6871], ["S", "4e", 0, 0.3962, 0.25], ["O", "4e", 0, 0.8989, 0.25], ["O", "8f", 0.0289, 0.2839, 0.1058], ["O", "8f", 0.1868, 0.4918, 0.8499]]}}, "values": {"volume_Å3_per_atom": 10.2, "density_g_per_cm3": 3.07, "formation_energy_eV_per_atom": -1.221, "band_gap_eV": 0.49, "least_direct_gap_eV": 0.49, "magnetic_order": "antiferromagnetic", "net_spin_moment_μB_per_formula_unit": 0.0, "largest_atomic_spin_moment_μB": 3.34}, "measured": ["Measured at 298 K: a = 7.116 Å, b = 7.518 Å, c = 7.599 Å and β = 116.31° (Kaduk, Acta Crystallographica B, 2002; COD 2103101). The relaxed volume is 0.8% larger. In the measured cell, the relaxed fractional coordinates put every atom but H within 0.20 Å of its measured place, and every H within 0.30 Å. A measured place of H is often rough, above all where it was found with X-rays, which hardly see H and put it too near the atom that it is bonded to."], "notes_on_the_results": {"notes": ["Relaxed FeSO₄·H₂O: space group C2/c, 18 atoms in the primitive cell, 10.20 Å³ per atom, 3.07 g/cm³", "Neighbours: Fe has 6 O (2 at 2.06, 2 at 2.12 and 2 at 2.22 Å) [FeO₆ octahedron, angles 85 to 95°]. H has 1 O at 0.99 Å, and faces 1 O at 1.74 Å (O–H···O 158°). S has 4 O (2 at 1.48 and 2 at 1.51 Å). O1 has 2 H at 0.99 Å (109° apart) and 2 Fe at 2.22 Å (Fe–O–Fe 121°). O2 has 1 S at 1.48 Å and 1 Fe at 2.12 Å (S–O–Fe 135°). O3 has 1 S at 1.51 Å and 1 Fe at 2.06 Å (S–O–Fe 130°). The shortest Fe–Fe distance is 3.87 Å.", "DFT ends in this structure both from the starting structure and from a learned potential's guess.", "Formation energy: −1.221 eV per atom, from ferromagnetic bcc Fe (space group Im-3m), H₂ molecules, orthorhombic S₈ (space group Fddd) and O₂ molecules.", "D3's coefficients for Fe aren't steady in this crystal. As its lengths go from 85% to 102%, their change moves D3's energy by 29 meV per atom, by the program s-dftd3. In our tests of HSE06+D3, crystals in which it moved by over 8 meV per atom typically came out 2% larger in volume than in r²SCAN+rVV10, and others 3% smaller. So this cell and its energy may be false.", "Magnetism: antiferromagnetic, with no net moment. Spins are opposed in all of the Fe–Fe pairs at 3.87 Å and in all at 5.19 Å. The spins form alternating (100) layers, 3.1 Å apart. The moments within atomic spheres, whose radii are about 0.4 of each atom's shortest bond and so grow with it, are Fe ±3.34, O3 ±0.03 μB.", "This is the lowest state found from ten collinear starts. On the structure relaxed from parallel spins, rougher runs with fewer k-points give the states these energies in meV per Fe, by the share of Fe–Fe pairs that are opposed: this order (all at 3.87 Å and all at 5.19 Å), −24; all at 3.87 Å and half at 5.19 Å, −18.3; half at 3.87 Å and all at 5.19 Å, −14.8; all at 3.87 Å and none at 5.19 Å, −14.8; parallel, 0. With the full k-points, and relaxed only where that promised a gain, this state lies 24 meV per Fe below parallel spins. Relaxing this order promised next to no gain, so its structure is the one to which the parallel start relaxed. The list leaves out further states, from −10.0 up.", "Band gap (PBE+D3): 0.49 eV, direct. That is in the zone of the magnetic cell, which is twice as large as the crystal's primitive cell and folds its bands."], "on_the_method": {"caveats": ["D3's coefficients for Fe aren't steady in this crystal. As its lengths go from 85% to 102%, their change moves D3's energy by 29 meV per atom, by the program s-dftd3. In our tests of HSE06+D3, crystals in which it moved by over 8 meV per atom typically came out 2% larger in volume than in r²SCAN+rVV10, and others 3% smaller. So this cell and its energy may be false.", "D3's coefficients change steeply with this crystal's size, which may have given it a false cell, energy, modulus or magnetic order."]}}, "run_times": {"this_calculation": ["PBE+D3 single point, 9 runs: from 4 s (18 atoms, 64 k-points, light settings) to 21 s (18 atoms, 63 k-points, spin-polarised) on 4 vCPUs (AMD EPYC), summing to 2.0 min.", "PBE+D3 single point, 10 runs (spin-polarised): from 5 s (36 atoms, 36 k-points, light settings) to 27 s (36 atoms, 120 k-points) on 16 vCPUs, summing to 2.4 min.", "PBE+D3 relaxation, 2 runs (18 atoms, spin-polarised, 8 steps): 11 s (96 k-points) and 20 s (63 k-points) on 16 vCPUs (AMD EPYC).", "PBE+D3 single point with band energies, 2 runs (36 atoms, 120 k-points, spin-polarised): 14 s (bands at 15 k-points) and 46 s (bands at 128 k-points) on 16 vCPUs (AMD EPYC).", "s-dftd3, D3 dispersion energies at several volumes (18 atoms): 1 s on 4 vCPUs (Intel Xeon).", "Together these used 70 vCPU-minutes."]}}